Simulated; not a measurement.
{"formula": "Mn2MoGa", "space_group": "P4/mmm", "property": "magnetic ground state among collinear orders", "method": {"name": "r²SCAN", "program": "dft", "known_error": "On metals of V to Ni other than oxides and halides in our tests, it told rightly whether a magnet has a net moment or is an antiferromagnet in 82 of 96, made strong magnets' net moments 14% too large on average, and gave moments to 13 of 22 that have no magnetic order. Its competing phases and elements may have used any of our builds. Put on one zero, their energies agreed within 0.13 meV per atom in nine of ten, but about one magnetic run in fifty ended in another state."}, "notes": ["The moments are spins alone, and a site's is that within a sphere whose radius is about 0.4 of its atom's shortest bond.", "The polarisation is averaged over about 0.1 eV.", "Moments that are too large can reverse the polarisation's sign, as they do in iron.", "In our tests r²SCAN made most magnetic metals' net moments too large, a few by over half. A weak moment can be several times too large, and even a large one may not be real.", "r²SCAN's large moments on Mn made several metals' volumes over 5% too large in our tests."], "caution": "Some of these results are doubtful; see the notes after them.", "values": {"magnetic_order": "ferrimagnetic", "kind_of_order_is_decided_in_this_method": true, "net_moment_μB_per_formula_unit": 5.53, "magnetisation_T": 1.11, "site_moments_μB": {"Mn": 3.41, "Mo": -0.95, "Ga": -0.12}, "spin_polarisation_at_fermi_level_percent": 42, "list_of_orders": [{"order": "parallel spins on Mn with Mo opposed", "energy_meV_per_magnetic_atom": 0}, {"order": "spins opposed in none of the Mn–Mn pairs at 2.86 Å, all at 2.94 Å and half at 3.16 Å", "energy_meV_per_magnetic_atom": 60}, {"order": "spins opposed in none of the Mn–Mn pairs at 2.86 Å, all at 2.94 Å and all at 3.16 Å", "energy_meV_per_magnetic_atom": 68}, {"order": "spins opposed in none of the Mn–Mn pairs at 2.86 Å, none at 2.94 Å and 1/4 at 3.16 Å", "energy_meV_per_magnetic_atom": 72}, {"order": "spins opposed in all of the Mn–Mn pairs at 2.86 Å, all at 2.94 Å and half at 3.16 Å", "energy_meV_per_magnetic_atom": 100}]}, "structure": {"cell": {"a": 3.164, "c": 5.806}, "sites": [["Mn", "2g", 0, 0, 0.2464], ["Mo", "1c", 0.5, 0.5, 0], ["Ga", "1d", 0.5, 0.5, 0.5]], "relaxed_in": "r²SCAN", "starting_structure": "a calculated one from the Alexandria database"}, "ground_state": {"method": "r²SCAN", "program": "dft", "energy_above_hull_meV_per_atom": 119}, "notes_on_the_results": {"notes": ["By their coarse meshes of k-points, the list's energies can be several meV off.", "Another structure of this formula, one built by analogy in space group Fm-3m, lies 11 meV per atom below the crystal.", "This is the lowest state found from 14 collinear starts. The list's distances and energies, per Mn, are from rougher runs with fewer k-points, on the structure relaxed from parallel spins. With the two compared states relaxed and with the full k-points, the best other state whose large spins aren't parallel (spins opposed in none of the pairs at 2.86 Å, all at 2.94 Å and all at 3.16 Å) lies 10.7 meV per Mn higher. The best other state turns over less often than the simplest orders do, as with two layers up and two down, or unevenly, as with one spin in four. Against parallel spins, the lowest of the simplest lies at +100 meV per Mn in the rougher runs. The list leaves out further states, from +122 up.", "The best other state, which lay at +68 meV per Mn in the rougher runs, has relaxed into a structure that differs from the ground state's by a strain of up to 5.7% and shifts of up to 0.04 Å. A start with parallel spins that is relaxed from there reaches no clearly lower form."]}}